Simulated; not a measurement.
{"material": "amorphous In₈Se₅₆S₃₆", "family": "infrared chalcogenide glasses", "design": {"base": "Se", "second": "S", "second_percent": 36, "third": "In", "third_percent": 8, "fourth": null, "fourth_percent": 0}, "nominal_atomic_percent": {"In": 8.0, "S": 36.0, "Se": 56.0}, "method": "A learned potential (a NEP) cooled 6 melts of about 100 atoms (starting temperature 1200 K) at 0.7 K/ps, under 0.3 GPa, and another, PET-MAD, annealed them. r²SCAN+rVV10 then relaxed each glass's atoms and volume at 0 K. The melts were cooled under a load, which was chosen to bring six trial glasses near their measured densities. So fast a quench leaves more disorder than a real glass has, and the composition may really crystallise or unmix. VASP then calculated the cells in r²SCAN+rVV10 at one k-point, without spin. A cell counts as relaxed if no force is over 0.15 eV/Å. A learned potential proposes how the ions follow a strain or a field, and directions in which it slides are pinned. That can leave one cell's modulus a fifth too high. The moduli are Voigt's averages, an upper bound. Neighbours are counted within 0.4 Å of the sum of their covalent radii but not across four-membered rings, and their means are over the atoms. The mean bond length averages each kind of bond's median. The formation energy is from the elements' crystals and molecules, whose runs had their own cutoff and k-meshes, with no correction. The electrons' responses are plain r²SCAN's. The spectrum is of independent electrons on a finer mesh, with the empty bands raised by HSE06's shift. Tauc's line is fitted where α is 100,000 to 400,000 per cm. The index is at 1550 nm, from that spectrum alone. The index leaves out the defects' absorption, below the Tauc gap or under 0.25 eV in r²SCAN. A nearly gapless cell's index can be a fifth from the others'.", "check_against_measurements": {"summary": "Against measurements on chalcogenide films and glasses, this method's mean error, and its root-mean-square error in a change, were: density 3% low and 4% (32 cases, and 1 with no value); Young's modulus 14% low and 20% (32 cases); index 7% high and 11% (18 cases); dielectric constant κ 4% high and 24% (8 cases, and 2 with no value); Tauc gap 22% low and 29% (27 cases). Over amorphous materials of all sorts, they were 1% high and 2% for 50 bond lengths, and 1% high and 13% for 53 coordination numbers. Between like materials the Tauc gap did no better than predicting no change. There were too few cases to judge dielectric constant κ. No formation energy or thermal conductivity was compared.", "properties": {"density": {"bar": "met", "least_change_taken_as_resolved": "10%"}, "Young's modulus": {"bar": "missed, with an error in a change of 20%, against a bar of 13% and 44% for predicting no change", "least_change_taken_as_resolved": "22%"}, "refractive index": {"bar": "missed, with an error in a change of 11%, against a bar of 3.5% and 22% for predicting no change", "least_change_taken_as_resolved": "13%"}, "mean bond length": {"bar": "missed, with an error in a change of 2.7% among films, against a bar of 2% and 22% for predicting no change", "least_change_taken_as_resolved": "4%"}, "mean coordination number": {"bar": "missed, with an error in a change of 13% (15% among films), against a bar of 10% and 69% for predicting no change", "least_change_taken_as_resolved": "17%"}}, "failed": {"Tauc gap, between like materials": "an error in a change of 29%, against a bar of 9% and 24% for predicting no change"}}, "remarks": ["Tauc's line is fitted to the cells' mean r²SCAN spectrum of independent electrons, raised by that much, where α is 100,000 to 400,000 cm⁻¹."], "density_g_per_cm3": {"mean": 3.678, "standard_error": 0.014, "cells": 6}, "youngs_modulus_gpa": {"mean": 13.531, "standard_error": 0.436, "cells": 5}, "refractive_index": {"mean": 2.508, "standard_error": 0.028, "cells": 4}, "tauc_gap_ev": {"mean": 1.532, "standard_error": 0.073, "cells": 4}, "mean_coordination": {"mean": 2.307, "standard_error": 0.012, "cells": 6}, "mean_bond_length_angstrom": {"mean": 2.364, "standard_error": 0.006, "cells": 6}, "formation_energy_ev_per_atom": {"mean": -0.006, "standard_error": 0.002, "cells": 6}, "reuss_lower_bound_on_youngs_modulus_gpa": 12.471, "neighbours": {"In": {"S": {"number": 1.438, "median_distance_angstrom": 2.576}, "Se": {"number": 3.062, "median_distance_angstrom": 2.66}}, "S": {"In": {"number": 0.319, "median_distance_angstrom": 2.576}, "S": {"number": 0.667, "median_distance_angstrom": 2.031}, "Se": {"number": 1.093, "median_distance_angstrom": 2.219}}, "Se": {"In": {"number": 0.438, "median_distance_angstrom": 2.66}, "S": {"number": 0.702, "median_distance_angstrom": 2.219}, "Se": {"number": 1.0, "median_distance_angstrom": 2.363}}}, "spectrum": {"note": "Near and below the gap it includes the defect states that so fast a quench leaves.", "photon_energy_ev": [0.5, 1.0, 1.5, 2.0, 2.5, 3.0, 3.5, 4.0, 4.5], "epsilon_2": [0.0, 1.913, 0.758, 1.302, 3.247, 5.064, 6.338, 6.803, 6.361]}, "notes_on_the_results": {"remarks": ["Cell 1 gave no response to a field. Its gap in r²SCAN is under 0.25 eV, which is too narrow for a finite field.", "Cell 1 gave no elastic constants. They came out unstable, which this method's noise can cause.", "Cell 2 gave no response to a field. Its gap in r²SCAN is under 0.25 eV, which is too narrow for a finite field.", "Cell 3 gave no response to a field. Its gap in r²SCAN is under 0.25 eV, which is too narrow for a finite field.", "Cell 4 gave no response to a field. Its gap in r²SCAN is under 0.25 eV, which is too narrow for a finite field.", "HSE06's highest filled and lowest empty levels at Γ, which may be a defect's, lie 0.27, 0.34, 0.14, 0.32 eV apart in the cells. It puts the six levels on each side of the gap 0.52 eV further apart, on average, than r²SCAN does.", "The cells' own indices are 2.482, 2.516, 2.450, 2.581, and those cells' mean density is 3.681 g/cm³."]}, "run_times": ["melt and quench on a learned NEP in LAMMPS, and an anneal on PET-MAD-S 1.6, 6 runs (100 atoms): 1,178 to 1,317 s each on 4 vCPUs (AMD EPYC).", "r²SCAN+rVV10 relaxation in VASP, 6 runs (100 atoms): 886 to 3,330 s each on 16 vCPUs (AMD EPYC, Intel Xeon).", "a step, with no result, 4 runs: 82 to 222 s each on 16 vCPUs (AMD EPYC, Intel Xeon).", "r²SCAN+rVV10 elastic constants in VASP, with no result: 1,812 s on 16 vCPUs (AMD EPYC).", "HSE06 levels in VASP, 4 runs (100 atoms): 224 to 1,742 s each on 16 vCPUs (AMD EPYC, Intel Xeon).", "r²SCAN optical spectrum in VASP, 4 runs (100 atoms): 678 to 1,029 s each on 16 vCPUs (AMD EPYC, Intel Xeon).", "r²SCAN+rVV10 elastic constants in VASP, 5 runs (100 atoms): 951 to 2,266 s each on 16 vCPUs (AMD EPYC, Intel Xeon)."]}